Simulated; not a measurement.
{"formula": "Ge3Te2Se", "space_group": "P-3m1", "property": "Seebeck coefficient against doping and temperature", "of": {"carriers": "electrons"}, "method": {"name": "Boltzmann equation at a constant relaxation time, on r²SCAN's bands with spin–orbit coupling and without rVV10", "program": "The DFT code and BoltzTraP2 26.3.1", "known_error": "In our tests on six undoped semimetals at 300 K, it had the wrong sign in four, and missed the measured coefficients by 9 to 177 μV/K. In later tests with the DFT code on ScAs and WSi₂, whose bands overlap by over 1 eV, it had the right signs, and missed their small coefficients by up to 7 μV/K. In our tests on 18 doped crystals with gaps under 1 eV in r²SCAN, it missed 76 measured coefficients by 24 μV/K in the median, and nine in ten by under 100. Our checks add no k-points between the lines that a note describes, so a value can occasionally be off by several times what they show, above all where many bands cross near an edge, as in a supercell."}, "notes": ["The undoped values hang on the gap, and the coefficient above all on the assumption that electrons and holes have the same relaxation time.", "Each mass is that of one parabolic band with as many electrons and the same conductivity or Seebeck coefficient. Those are of the electrons alone, and count the undoped crystal's own among them.", "The values without an axis are for grains of all orientations side by side.", "While one sign of carrier conducts, the coefficient depends on how the relaxation time changes with energy, and not on its length. The second set of values has scattering in proportion to the density of states, which in doped crystals missed measurements by more, nearly always falling short, and sometimes had the wrong sign.", "Doping only moves the Fermi level in the static crystal's bands, which is crude at 10²¹ per cm³. Phonon drag and polarons are left out, and whether the crystal can be so doped or so heated isn't calculated.", "The remaining notes are on the crystal's structure and ground state.", "With spin–orbit coupling a gap in r²SCAN+rVV10 is usually too narrow, so it needn't be nearer the real one than the gap without."], "caution": "Some of these results are doubtful; see the notes after them.", "values": {"net_doping_per_cm3": [1e+18, 1e+19, 1e+20, 1e+21], "seebeck_coefficient_microvolt_per_K": {"300 K": [null, -233, -145, -74], "600 K": [42, null, -257, -135], "900 K": [37, -16, -267, -178]}, "seebeck_coefficient_with_scattering_by_density_of_states_microvolt_per_K": {"300 K": [null, null, -14, -22], "600 K": [null, null, 36, -40], "900 K": [60, 68, null, null]}, "seebeck_coefficient_by_axis_microvolt_per_K": {"a": {"300 K": [null, -223, -141, -73], "600 K": [30, -165, -252, -132], "900 K": [27, -26, -266, -175]}, "c": {"300 K": [null, null, null, -78], "600 K": [null, null, -269, -142], "900 K": [null, null, -270, -187]}}, "conductivity_over_relaxation_time_1e18_per_ohm_m_s": {"300 K": [null, null, 19, 160], "600 K": [null, null, 18, 160], "900 K": [11, 11, 19, 150]}, "conductivity_over_relaxation_time_by_axis_1e18_per_ohm_m_s": {"a": {"300 K": [null, 3.0, 21, 170], "600 K": [3.8, 3.9, 19, 170], "900 K": [11, 11, 20, 160]}, "c": {"300 K": [null, null, 15, 140], "600 K": [null, null, 15, 140], "900 K": [null, null, 16, 130]}}, "undoped_seebeck_coefficient_microvolt_per_K": {"300 K": null, "600 K": 63, "900 K": 42}, "undoped_seebeck_coefficient_with_scattering_by_density_of_states_microvolt_per_K": {"300 K": null, "600 K": null, "900 K": 60}, "undoped_seebeck_coefficient_by_axis_microvolt_per_K": {"a": {"300 K": null, "600 K": 52, "900 K": 33}, "c": {"300 K": null, "600 K": null, "900 K": null}}, "undoped_conductivity_over_relaxation_time_1e18_per_ohm_m_s": {"300 K": null, "600 K": null, "900 K": 11}, "undoped_conductivity_over_relaxation_time_by_axis_1e18_per_ohm_m_s": {"a": {"300 K": null, "600 K": 3.9, "900 K": 12}, "c": {"300 K": null, "600 K": null, "900 K": null}}, "undoped_carriers_of_each_sign_per_cm3": {"300 K": 3.8e+17, "600 K": 4.4e+18, "900 K": 2.1e+19}, "fermi_level_above_the_conduction_band_bottom_eV": {"300 K": [0.0, 0.06, 0.15, 0.3], "600 K": [-0.07, -0.02, 0.1, 0.28], "900 K": [-0.1, -0.08, 0.03, 0.24]}, "conductivity_mass_in_electron_masses": {"300 K": [null, null, 0.15, 0.17], "600 K": [null, null, 0.16, 0.18], "900 K": [0.17, 0.17, 0.17, 0.19]}, "seebeck_mass_in_electron_masses": {"300 K": [null, 0.61, 1.2, 2.6], "600 K": [1.4, null, 1.8, 2.6], "900 K": [2.1, 2.1, 2.2, 2.7]}, "highest_power_factor_over_relaxation_time_1e10_W_per_m_K2_s": {"300 K": null, "600 K": null, "900 K": 470}, "doping_at_that_power_factor_per_cm3": {"300 K": null, "600 K": null, "900 K": 1e+21}, "seebeck_coefficient_at_that_power_factor_microvolt_per_K": {"300 K": null, "600 K": null, "900 K": -178}, "with_a_coefficient_of_at_least_100_microvolt_per_K": {"highest_power_factor_over_relaxation_time_1e10_W_per_m_K2_s": {"300 K": null}, "doping_at_that_power_factor_per_cm3": {"300 K": null}, "seebeck_coefficient_at_that_power_factor_microvolt_per_K": {"300 K": null}}, "gap_of_these_bands_eV": 0.03}, "structure": {"cell": {"a": 4.118, "c": 10.044}, "sites": [["Ge", "1a", 0, 0, 0], ["Ge", "2d", "1/3", "2/3", 0.3473], ["Te", "2d", "1/3", "2/3", 0.8261], ["Se", "1b", 0, 0, 0.5]], "relaxed_in": "r²SCAN+rVV10", "starting_structure": "a calculated one from the Materials Project"}, "ground_state": {"method": "r²SCAN+rVV10", "program": "dft", "energy_above_hull_meV_per_atom": 64, "magnetic_order": "none"}, "notes_on_the_results": {"notes": ["The undoped crystal's own electrons and holes change the coefficient by 10 μV/K or more up to 10¹⁸ per cm³ at 300 K, up to 10¹⁹ at 600 K and up to 10²⁰ at 900 K, and the second set's often at heavier doping and lower temperature too. Those values, of which some even have their sign reversed, hang on the gap, and on giving electrons and holes the same relaxation time. r²SCAN usually makes a gap too narrow. HSE06 gives these bands a gap of 0.29 eV.", "The bands have a gap of 0.03 eV, against a gap of 0.15 eV without spin–orbit coupling. A narrow gap or an overlap can change much with the method, and these results with it.", "Within 0.3 eV of their bottom, the conduction bands have minima at A (one valley), at L (3 valleys, 0.04 eV higher), at A (one valley, 0.15 eV higher), at L (3 valleys, 0.20 eV higher) and further off at other points. Valleys with a barrier of under 15 meV between them count as one. Where two bands cross, the interpolation can make the crossing look like a valley.", "The sums count the calculated bands' states within 1.2 eV of the band edges, with BoltzTraP2's limit on the Fermi function's argument (fd._FD_XMAX) set to 60. For the second set, our script finds the mean squared velocity at each energy in bins of 0.005 meV, on up to eight randomly shifted k-meshes.", "BoltzTraP2 interpolated the bands from 2,633 k-points that symmetry leaves distinct, and misses further points near the edges by about 2 meV. The crystal's lattice planes lie up to 10.0 Å apart, so each k-point near a band edge was put on a line of 12 across the zone, at right angles to those planes. As a check, the sums were repeated with lines of half as many, and with a Fourier series that is smoother from one line to the next, and on a coarser mesh of the interpolated bands, each time with other random shifts. That changes the given tables of Seebeck coefficients and conductivities by 5% or less, with a coefficient's size taken as at least 86 μV/K and at most 500. Any that it changes by over 5%, or doesn't give, is null, as is an axis's coefficient wherever its conductivity is. So is any mass or power factor that rests on one, or itself changes by over 10%, or whose best doping isn't settled.", "The highest power factor is sought among the dopings of 10¹⁷ to 10²¹ per cm³ that give the coefficient the carriers' own sign, and leave the Fermi level within 0.5 eV of the gap. At 900 K it is still rising at one of those limits.", "The remaining notes are on the crystal's structure and ground state.", "Another structure of this formula, one from OQMD in space group P3m1, lies 19 meV per atom below the crystal.", "In r²SCAN+rVV10, a gap as narrow as this crystal's is often half the real one, or less."]}, "run_times": {"this_property": ["r²SCAN single point, 2 runs (6 atoms): 5 s (72 k-points) and 6 s (243 k-points) on 4 vCPUs.", "r²SCAN single point with band energies, 3 runs (6 atoms, 144 k-points): from 6 s (bands at 27 k-points) to 11 s (bands at 112 k-points) on 4 vCPUs, summing to 25 s.", "r²SCAN+SOC single point with band energies, 4 runs (6 atoms, 144 k-points): from 7 s (bands at 31 k-points) to 26 s (bands at 258 k-points) on 16 vCPUs (AMD EPYC), summing to 80 s.", "r²SCAN+SOC single point with band energies, 8 runs (6 atoms, 144 k-points): from 54 s to 2.8 min (both of those: bands at 244 k-points) on 4 vCPUs (Intel Xeon), summing to 15 min.", "BoltzTraP2, band interpolation and Boltzmann transport, 4 runs (6 atoms, 7 bands): from 33 s to 2.2 min (both of those: 2,633 irreducible k-points) on 4 vCPUs (AMD EPYC), summing to 5.8 min.", "BoltzTraP2, band interpolation and search for valleys (6 atoms, 7 bands, 686 irreducible k-points): 16 s on 4 vCPUs (Intel Xeon).", "Together these used 1.8 vCPU-hours."]}}